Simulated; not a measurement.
{"formula": "Cs2Ag2VTe4", "space_group": "C222", "property": "band gap", "method": {"name": "HSE06, without phonons or spin–orbit coupling", "program": "dft", "known_error": "In our tests on 44 magnetic insulators of 3d metals, HSE06 missed the measured gap, mostly an edge of absorption, by 0.7 eV on average, and was usually too wide."}, "notes": ["The least direct gap is taken within one spin.", "Spin–orbit coupling, which is left out, may narrow this gap.", "In our tests on 257 tellurides, it took 0.2 eV off the gap in the median, and up to 0.6.", "HSE06 can open a false gap in a magnetic chalcogenide, pnictide or intermetallic compound of V, Cr, Fe, Co or Ni that is really a metal, or make a real gap far too wide: in one of our tests three times the measured one.", "HSE06 with spin–orbit coupling isn't set up here for magnets.", "Coordinates of k are in the reciprocal axes of the conventional cell.", "The remaining notes are on the crystal's structure and ground state.", "r²SCAN+rVV10 can give a metal moments that are too large, or that the real one lacks, and can choose the wrong order."], "caution": "The crystal's structure or ground state is in some doubt; see the notes after the results.", "structure": {"cell": {"a": 6.562, "b": 14.724, "c": 6.525}, "sites": [["Cs", "4k", 0.25, 0.25, 0.2687], ["Ag", "2a", 0, 0, 0], ["Ag", "2c", 0.5, 0, 0.5], ["V", "2b", 0, 0.5, 0], ["Te", "8l", 0.2283, 0.396, 0.7738]], "relaxed_in": "r²SCAN+rVV10", "starting_structure": "a calculated one, made by putting other elements into a structure from the Materials Project or the Crystallography Open Database and relaxing it with the learned potential PET-OMat"}, "values": {"band_gap_eV": 0.87, "gap_type": "indirect", "valence_top_at": "zone-boundary point k = (0, 0, 0.5)", "conduction_bottom_at": "Γ", "least_direct_gap_eV": 1.09, "least_direct_gap_at": "zone-boundary point k = (0, 0, 0.5)", "band_gap_with_spin_orbit_eV": null}, "ground_state": {"method": "r²SCAN+rVV10", "program": "dft", "energy_above_hull_meV_per_atom": 10, "band_gap_eV": 0.0, "band_gap_with_spin_orbit_eV": 0.0, "magnetic_order": "ferromagnetic", "kind_of_order_is_decided_in_this_method": false}, "notes_on_the_results": {"notes": ["Both edges belong to the majority spin.", "The structure was relaxed as a metal's, since r²SCAN+rVV10 leaves it no gap.", "The remaining notes are on the crystal's structure and ground state.", "The magnetic order is undecided, since the lowest states are too close to rank with confidence."]}, "run_times": {"this_property": ["HSE06 single point with band energies (9 atoms, 48 k-points, bands at 4 k-points, spin-polarised): 59 s on 16 vCPUs (AMD EPYC).", "HSE06 single point with band energies (9 atoms, 48 k-points, bands at 4 k-points, spin-polarised): 2.3 min on 32 vCPUs (Intel Xeon).", "PBEsol+U single point, 4 runs (9 atoms, 15 k-points, spin-polarised): 9 to 21 s each on 4 vCPUs (Intel Xeon), summing to 50 s.", "PBEsol+U search for the lowest filling of the orbitals (9 atoms, 15 k-points, spin-polarised, light settings): 2.2 min on 4 vCPUs (Intel Xeon).", "Together these used 1.7 vCPU-hours."]}}